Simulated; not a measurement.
{"formula": "Ca2Y", "space_group": "P-3m1", "property": "orbital make-up of the electronic states", "method": {"name": "r²SCAN, with Löwdin's projections of the states", "program": "our DFT code", "known_error": "In our tests on 61 crystals, our DFT code and VASP agreed within 0.05 eV on a centre and 1 point on a share nine times in ten, but another choice of orbitals often changes a share by 10 to 60% of itself, and typically moves a centre by 0.1 eV, or by 0.3 for an early metal's d and 0.7 for a metal's p."}, "notes": ["Our DFT code projects the states on free atoms' orbitals, made orthogonal by Löwdin's method, and our own script averages over energy, so counts and shares are approximate.", "A shell's centre is the mean energy of the middle 80% of its filled states, over all its element's atoms, and its marks are the means around their 10% and 90% points. Its count includes its share of the bonds, so a formally empty shell has one too.", "Energies are from the Fermi level, and states are counted down to −17 eV. A shell may have gaps between its marks, so its centre is a mean and needn't be a level. Weight in a distant band can pull a mark far out, and the centre too.", "Densities of states are of both spins, and are converged to about 5%, except beside narrow peaks and in dips. Those at the Fermi level are averaged over about 0.1 eV, so beside a steep edge they take in its tail.", "The rest of the states lies in shells that aren't named, such as most elements' outer s, or in no orbital, as between the atoms. Most metals' empty p shells aren't projected on, so their neighbours' counts and shares take in part of that weight.", "The empty d shell of Ca is projected on for the shares, and not for the counts.", "The d shells of Ca and Y are wide enough to take in part of the neighbours' states, so their weight in the filled states and at the Fermi level can be too high.", "The remaining notes are on the crystal's structure and ground state.", "r²SCAN can give a metal moments that are too large, or that the real one lacks, and can choose the wrong order."], "caution": "The crystal's structure or ground state is in some doubt; see the notes after the results.", "structure": {"cell": {"a": 3.792, "c": 9.474}, "sites": [["Ca", "2d", "1/3", "2/3", 0.3235], ["Y", "1a", 0, 0, 0]], "relaxed_in": "r²SCAN", "starting_structure": "a calculated one from the Alexandria database"}, "values": {"filled_shells": {"Y 4d": {"electrons_per_atom": 2.1, "centre_eV": -0.64, "lower_mark_eV": -1.6, "upper_mark_eV": -0.1}}, "states_at_the_fermi_level_per_eV_per_atom": 1.3, "mean_states_per_eV_per_atom_in_ranges_from_the_fermi_level": {"−1.5 to 0 eV": 1.0, "−0.3 to 0 eV": 1.55, "0 to 0.3 eV": 0.89, "0 to 1.5 eV": 1.35}, "shares_at_the_fermi_level_percent": {"Y 4d": 38, "Ca 3d": 37, "the rest": 25}, "states_at_the_fermi_level_per_eV_per_atom_of_its_element": {"Ca 3d": 0.72, "Y 4d": 1.48}}, "ground_state": {"method": "r²SCAN", "program": "our DFT code", "energy_above_hull_meV_per_atom": 93, "magnetic_order": "antiferromagnetic", "kind_of_order_is_decided_in_this_method": false}, "notes_on_the_results": {"notes": ["Within 1.5 eV of the Fermi level the density of states, per eV and atom and averaged over about 0.1 eV, is highest (1.94) at the upper end of that range. Within 1.5 eV of the Fermi level it is lowest (0.58) at the lower end of that range.", "The remaining notes are on the crystal's structure and ground state.", "Another structure of this formula, one built by analogy in space group P-3m1 too but with its atoms arranged differently, lies 53 meV per atom below the crystal.", "The magnetic order is undecided, since the lowest states are too close to rank with confidence."]}, "run_times": {"this_property": ["Our DFT code, r²SCAN single point with density of states, 2 runs (6 atoms, 363 k-points, 1,600-point k-mesh for the density of states, spin-polarised): 25 to 40 s each on 16 vCPUs (Intel Xeon).", "Of these, the runs added for the analysis of the shells (methods run: r²SCAN) used 11 vCPU-minutes.", "Of these, the runs added for the analysis of the Fermi level (methods run: r²SCAN) used 6.7 vCPU-minutes.", "A calculation may also rest on runs that weren't added for it."]}}